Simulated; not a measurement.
{"formula": "GaI3", "space_group": "P2_1/c", "property": "band gap", "method": {"name": "HSE06, without phonons or spin–orbit coupling, but for the values that name the coupling", "program": "dft", "known_error": ""}, "notes": ["The change that spin–orbit coupling makes to the gap is from HSE06 made self-consistent with it.", "The remaining notes are on the crystal's structure and ground state.", "Only estimates put some other structures of this formula higher, so one may still be lower. They rest on stored DFT results in the DFT code's r²SCAN+D4, shifted by a fit to the scale of the DFT code's r²SCAN+rVV10. Only the shift depends on structures that a learned potential relaxed."], "structure": {"cell": {"a": 9.546, "b": 6.008, "c": 11.78, "beta": 107.75}, "sites": [["Ga", "4e", 0.1979, 0.0016, 0.0489], ["I", "4e", 0.0007, 0.7316, 0.3801], ["I", "4e", 0.3316, 0.2438, 0.4502], ["I", "4e", 0.3334, 0.7522, 0.7135]], "relaxed_in": "r²SCAN+rVV10", "starting_structure": "a measured one from the Crystallography Open Database"}, "values": {"band_gap_eV": 3.1, "gap_type": "direct", "valence_top_at": "Γ", "conduction_bottom_at": "Γ", "least_direct_gap_eV": 3.1, "band_gap_with_spin_orbit_eV": 2.8, "least_direct_gap_with_spin_orbit_eV": 2.8}, "ground_state": {"method": "r²SCAN+rVV10", "program": "dft", "energy_above_hull_meV_per_atom": 0, "band_gap_eV": 2.46, "band_gap_with_spin_orbit_eV": 2.2, "magnetic_order": "none"}, "run_times": {"this_property": ["HSE06 single point with band energies (16 atoms, 18 k-points, bands at 7 k-points): 50 s on 32 vCPUs (Intel Xeon).", "HSE06 single point with band energies (16 atoms, 9 k-points, bands at 1 k-point): 12 s on 16 vCPUs (Intel Xeon).", "HSE06+SOC single point with band energies (16 atoms, 9 k-points, bands at 1 k-point): 1.7 min on 32 vCPUs (Intel Xeon).", "Together these used 84 vCPU-minutes."]}}